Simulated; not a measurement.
{"formula": "Ca3Cu3Zn", "space_group": "C2/m", "property": "optical response and colour of a metal", "method": {"name": "r²SCAN", "program": "dft", "known_error": "In our tests on 21 metals, its reflectance near 633 nm missed the measured one by 4 percentage points in the median, but by 19 to 28 in copper, TiN and AuAl₂, and in an earlier test by 38 in VN."}, "notes": ["The spectrum is that of independent particles, without local fields or spin–orbit coupling. The free electrons' damping isn't calculated, but taken as 0.1 eV. The transitions between bands are smeared by 0.1 eV, and their lifetimes, which would smooth peaks and dips, are left out.", "A reflectance is a flat surface's at normal incidence, and the colour is that of its mirror reflection in daylight. They and ε are means over polarisations. The film is free-standing and has that mean ε, and the sunlight is AM1.5G. The sphere is far smaller than the wavelength, and a value for a range is a mean over photon energy.", "r²SCAN puts the filled d bands of Cu too high, so any transitions from them begin too low, in a true metal by some tenths of an eV.", "The lowest plasmon is taken as the first energy at which ε₁ rises through zero with an ε₂ under 2, or under 5 if that zero is sharp. The strongest peak of energy loss can lie far higher. Over 8 eV ε₁ often grazes zero, so the plasmon can be many eV wide, and another zero could have counted. Its energy hasn't been tested against measurement."], "values": {"unscreened_plasma_energy_of_free_electrons_eV": 3.73, "least_unscreened_plasma_energy_over_polarisations_eV": 2.84, "polarisation_of_plasmon_and_onset": "in the direction in which the crystal conducts best", "lowest_plasmon_eV": 10.7, "interband_onset_eV": null, "reflectance_percent": {"450 nm": 59, "550 nm": 68, "633 nm": 69, "650 nm": 70}, "permittivity_at_633_nm": {"ε1": -11, "ε2": 11}, "interband_ε2": {"0.5 eV": 106, "0.75 eV": 52, "1 eV": 30, "1.25 eV": 20, "1.5 eV": 16, "2 eV": 10, "3 eV": 5.1, "5 eV": 2.9}, "plasmonic_quality_−ε1/ε2_at_633_nm": 0.98, "colour_CIELAB": {"L*": 86, "a*": -3, "b*": 8, "C*": 8}, "sunlight_absorbed_by_an_opaque_piece_percent": 29, "daylight_through_a_10_nm_film_percent": 39, "width_of_hyperbolic_range_eV": 0.0, "absorption_of_a_small_sphere_in_water_um2_per_um3": {"400 to 700 nm": 34, "700 to 1350 nm": 4.5}, "mean_interband_ε2_from_800_to_2500_nm": 39}, "structure": {"cell": {"a": 10.67, "b": 4.251, "c": 14.428, "beta": 110.69}, "sites": [["Ca", "4i", 0.0347, 0, 0.385], ["Ca", "4i", 0.1048, 0, 0.9225], ["Ca", "4i", 0.2529, 0, 0.2331], ["Cu", "4i", 0.3723, 0, 0.4616], ["Cu", "4i", 0.4054, 0, 0.9218], ["Cu", "4i", 0.4436, 0, 0.7653], ["Zn", "4i", 0.2537, 0, 0.5972]], "relaxed_in": "r²SCAN", "starting_structure": "a calculated one from the Alexandria database"}, "ground_state": {"method": "r²SCAN", "program": "dft", "energy_above_hull_meV_per_atom": 13, "magnetic_order": "none"}, "notes_on_the_results": {"notes": ["The free electrons' plasma energy is 3.73 eV (4.3 perpendicular to the ab plane, 3.9 along b and 2.8 along a). The plasmon is given for light polarised in the direction in which the crystal conducts best. With the transitions between bands, the lowest plasmon lies at 10.70 eV, where that polarisation's ε₁ rises through zero and ε₂, with the free electrons' part, is 0.61.", "For light polarised in the direction in which the crystal conducts best, the ε₂ of the transitions between bands is already over 1 at 0.3 eV, the lowest energy that is looked at, so no onset is given. A clear window, in which it stays under 1 just above the plasmon, is looked for only where the plasmon lies under 5 eV.", "At 633 nm, depending on the polarisation, the reflectance runs from 65 to 72%, a contrast of 7 points.", "The absorption of a small sphere of it in water has no strong, clear peak between 0.5 and 5 eV, but rises to 126 μm² per μm³ by 5 eV. The sphere's plasmon needs ε₁ near −3.5 and a small ε₂.", "The remaining notes are on the crystal's structure and ground state.", "The crystal lies 13 meV per atom above another structure of this formula, one built by analogy with a form of La₃Cu₃Zn, in space group Cmcm."]}, "run_times": {"this_property": ["r²SCAN single point with independent-particle optics (14 atoms, 225 k-points, 218 bands, k·p interpolation between the k-points): 2.0 min on 16 vCPUs (AMD EPYC)."]}}